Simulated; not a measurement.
{"title": "Diffusion of Na through PtAl₂, by Al vacancies", "series": ["Guests in PtAl₂, on the Al site", "Na in intermetallic compounds, on a host atom's site"], "method": "Plane-wave PAW DFT in our DFT code, in a neutral periodic cell of the ideal crystal, of fixed size, at 0 K, with no zero-point energy or spin–orbit coupling. The learned potential PET-OMat-S 1.0 proposed starting structures, and gives none of the values. r²SCAN relaxed them with quicker settings: a 2×2×2 k-mesh, a smearing of 0.2 eV, coarser grids, larger cores for a host's late metals, and plane waves that fade out around 390 eV. r²SCAN's energies are single points at those structures, on a 6×6×6 mesh (interpolated from a coarser one) with that cutoff at 570 eV and a search for lower electronic and magnetic states, and are extrapolated from a smearing of 0.1 eV to none. PBEsol, RPBE and optB86b-vdW gave single points on the coarse mesh, with spin only where r²SCAN has moments and with those structures stretched to each one's own lattice, and take r²SCAN's correction for the mesh.", "search": "The potential found 9 forms and tried 38 paths between them. r²SCAN then made 11 relaxations, screened the saddles that could matter by single points, and made 4 climbing-image elastic bands, from bent starts. No saddle's vibrations were calculated. The search allows one vacancy, within 5.4 Å of the guest, and at most one host atom on a wrong site, so it leaves out clusters of vacancies. This is diffusion through the perfect lattice, while in a real film grain boundaries are often much faster.", "definitions": "The migration barrier is the highest saddle of the lowest path found on which the guest can travel without end, over the defect's lowest form. The pair has to travel as a whole, so the vacancy must also get round the guest, or leave it and come back. A binding energy is positive where the two attract. The activation energies are the highest saddle over the lone guest on its site, with and without the cost of making the vacancy, and hold at low temperature while few guests are paired. But where a vacancy costs less than the binding energy, most guests on these sites are paired in equilibrium, so the one with equilibrium vacancies counts from the pair, and equals the migration barrier. Clusters aren't allowed for. A guest that prefers another sort of site has to pay that difference too. A removed host atom goes to a reservoir at either of two limits. Each is where the host meets that pure element (face-centred cubic Pt; face-centred cubic Al) or, if that comes first, where the other element's vacancies cost nothing. Each method has its own limits, which are named as in r²SCAN. These are outer bounds, which ignore antisites, the host's other compounds and any that the guest would form. A relaxation volume is by how much the defect would swell a free crystal, and directions are on the conventional cell's three axes.", "known_errors": "Against measurements, the main method's activation energies with equilibrium vacancies, taken at a pure element's chemical potential or midway between the two and not at these records' narrower limits, were 51% off on average (2.25 eV, and at worst 101% too high, for Mo in MoSi₂) for 10 cases in TiC, ZrC, NbC, NiAl, MoSi₂, TiSi₂, CoSi₂ and TiN, and 9 were too high. That misses our mark for the values. The other functionals erred alike. The cell's size and the search's limits explain a part. The rest, which wasn't tested, is probably that real samples are off stoichiometry, and diffuse by clusters of defects or along boundaries. So diffusion in a real film may be many decades faster. The barrier wasn't checked apart from the other terms. In tests, a final mesh 1.6 times as dense moved 9 barriers by 0.01 eV on average (0.4% of their size, and 0.03 eV at most), and 21 vacancies' formation energies by 0.03 eV on average (1.4% of their size, and 0.13 eV at most). Cells of twice the size moved 14 barriers by 0.09 eV on average (3.0% of their size, and 0.39 eV at most), and 12 vacancies' formation energies by 0.07 eV on average (2.3% of their size, and 0.29 eV at most). VASP in our DFT code's place moved 7 barriers by 0.01 eV on average (0.3% of their size, and 0.02 eV at most), and 4 vacancies' formation energies by 0.01 eV on average (0.3% of their size, and 0.02 eV at most). The search can miss a lower path or form. Of 53 routes that a test searched again, twice as hard and with other potentials, 4 ended with a saddle or a resting form over 0.1 eV lower, and 2 with one that much higher, by up to 23% of the barrier. Binding energies are less sure in proportion. The denser mesh moved 7 of them by 0.03 eV on average (9% of their size, and 0.06 eV at most), and the larger cells moved 10 by 0.04 eV (10%, and 0.14 eV at most).", "host": {"name": "PtAl₂", "structure": "fluorite", "space_group": "Fm-3m (225)", "r²SCAN lattice constants, Å": [5.906, 5.906, 5.906], "r²SCAN bulk modulus, GPa": 141, "supercell": "96 sites, at least 11.81 Å from their images", "formation energy, eV per atom": {"r²SCAN": -0.97, "PBEsol": -0.87, "RPBE": -0.88, "optB86b-vdW": -0.88}, "r²SCAN mean Bader charges, e": {"Pt": -4.03, "Al": 2.02}, "r²SCAN chemical potentials, in eV from the pure elements'": {"Pt-rich": {"Pt": 0.0, "Al": -1.45}, "Al-rich": {"Pt": -2.9, "Al": 0.0}}}, "values": {"migration barrier, eV": {"r²SCAN": 1.0, "PBEsol": 0.92, "RPBE": 0.88, "optB86b-vdW": 0.91}, "vacancy's formation energy, eV": {"against pure Al": {"r²SCAN": 2.47, "PBEsol": 2.51, "RPBE": 2.12, "optB86b-vdW": 2.34}, "Pt-rich": {"r²SCAN": 1.02, "PBEsol": 1.21, "RPBE": 0.8, "optB86b-vdW": 1.01}, "Al-rich": {"r²SCAN": 2.47, "PBEsol": 2.51, "RPBE": 2.12, "optB86b-vdW": 2.34}}, "activation energy with equilibrium vacancies, eV": {"Pt-rich": {"r²SCAN": 1.69, "PBEsol": 1.8, "RPBE": 1.33, "optB86b-vdW": 1.61}, "Al-rich": {"r²SCAN": 3.14, "PBEsol": 3.1, "RPBE": 2.65, "optB86b-vdW": 2.93}}, "binding energy of the lowest pair, eV": {"r²SCAN": 0.33, "PBEsol": 0.33, "RPBE": 0.36, "optB86b-vdW": 0.31}, "activation energy at a fixed concentration of vacancies, eV": {"r²SCAN": 0.67, "PBEsol": 0.6, "RPBE": 0.52, "optB86b-vdW": 0.59}, "r²SCAN binding energy of a pair 5.11 Å apart, partly with the quicker settings, eV": 0.06, "the path's highest hop that moves the guest": {"in which": "an atom of Al moves 2.98 Å and the guest moves 2.36 Å", "its top over the lowest pair, eV": {"r²SCAN": 1.0, "PBEsol": 0.92, "RPBE": 0.88, "optB86b-vdW": 0.91}}, "directions": "That barrier is for travel in all three dimensions.", "agreement": "r²SCAN, PBEsol, RPBE and optB86b-vdW put the migration barrier from 0.88 to 1.00 eV, a spread of 12% of r²SCAN's value."}, "rates": {"about": "Each is log₁₀ of a rate in s⁻¹, as ν exp(−E/kT) with that functional's energy. ν is 3.6 THz, the frequency in a sine-shaped well of the limiting hop's r²SCAN height, length and mass. That leaves out the entropy and the number of equivalent hops, which can add two or more decades, and an error of 0.1 eV is 0.75 decades at 400 °C.", "one pair's passages over the highest saddle": {"100 °C": {"r²SCAN": -0.9, "PBEsol": 0.1, "RPBE": 0.7, "optB86b-vdW": 0.3}, "400 °C": {"r²SCAN": 5.1, "PBEsol": 5.6, "RPBE": 6.0, "optB86b-vdW": 5.8}, "800 °C": {"r²SCAN": 7.9, "PBEsol": 8.2, "RPBE": 8.4, "optB86b-vdW": 8.3}}}, "the lowest form, in r²SCAN": {"form": "The guest is on a site of Al, 0.58 Å from its centre. Empty site: Al (2.4 Å from the guest).", "guest's nearest atoms' distances, Å": {"Pt": [2.62, 2.62, 2.93, 2.93], "Al": [3.04, 3.04, 3.05, 3.05]}, "guest's Bader charge, e": 0.78, "guest's Bader volume, Å³": 8.4, "guest's moment, μB": 0.0, "relaxation volume, Å³": 2.4, "atoms around the guest (x y z from it, Å)": "Pt -1.73 -0.93 1.73; Pt 1.73 -0.93 -1.73; Pt 1.49 2.04 1.49; Pt -1.49 2.04 -1.49; Al 2.99 0.58 -0.03; Al -0.02 0.58 2.99; Al 0.02 0.58 -2.99; Al -2.99 0.58 0.02; Al 0.00 3.49 0.00"}, "the highest saddle, in r²SCAN": {"on a hop in which": "an atom of Al moves 2.98 Å and the guest moves 2.36 Å", "guest's nearest atoms' distances, Å": {"Pt": [2.64, 2.65, 2.89, 2.9], "Al": [3.03, 3.03, 3.04, 3.05, 3.4, 3.41]}, "guest's Bader charge, e": 0.78, "guest's Bader volume, Å³": 8.3, "guest's moment, μB": 0.0, "relaxation volume, Å³": 2.7, "atoms around the guest (x y z from it, Å)": "Pt 1.72 -1.00 -1.74; Pt -1.72 -0.93 1.80; Pt -1.49 1.96 -1.51; Pt 1.51 1.99 1.48; Al -2.99 0.49 0.03; Al 2.99 0.51 -0.04; Al -0.02 0.54 2.99; Al 0.02 0.50 -3.01; Al 0.01 3.40 -0.03; Al -1.42 -3.04 0.62"}, "path": {"about": "Energies here are r²SCAN's with the quicker settings, over form A, which is the lowest with the final ones. These hops can be repeated without end, and each round advances the guest by 2.09 Å along [0 1 1] on average.", "forms": {"A": {"energy, eV": 0.0, "form": "The guest is on a site of Al, 0.58 Å from its centre. Empty site: Al (2.4 Å from the guest)."}, "B": {"energy, eV": 0.33, "form": "The guest is on a site of Al, 0.02 Å from its centre. Empty site: Al (4.2 Å from the guest)."}}, "hops": [{"from": "A", "to": "B", "in which": "an atom of Al moves 2.98 Å and the guest moves 2.36 Å", "top, eV": 1.0}, {"from": "B", "to": "A", "in which": "an atom of Al moves 2.98 Å and the guest moves 2.36 Å", "top, eV": 1.0}, {"from": "A", "to": "A", "in which": "the guest moves 1.79 Å", "top, eV": 0.05}]}, "run_times": ["r²SCAN relaxation of the perfect supercell, in our DFT code (96 atoms): 54 s on 16 vCPUs (Intel Xeon).", "r²SCAN single points at the full cutoff, on the fine mesh with a search for lower electronic states, and on the coarse mesh, in our DFT code, 5 runs (95 to 96 atoms): 27 to 35 s each on one H100.", "single points in PBEsol, RPBE, optB86b-vdW, in our DFT code, 4 runs (95 to 96 atoms): 11 to 22 s each on one H100.", "relaxations of a reference crystal or molecule in each functional, in our DFT code, 8 runs (1 to 3 atoms): 6 to 22 s each on 8 vCPUs (AMD EPYC).", "a search for forms and paths with the learned potential PET-OMat-S 1.0, which only proposes structures (95 atoms): 541 s on 8 vCPUs (AMD EPYC).", "a stretch of the search for the lowest path, which is many r²SCAN relaxations and elastic bands, in our DFT code (95 atoms): 64 s on one H100.", "a search for single sites' forms with the learned potential PET-OMat-S 1.0, which only proposes structures, 2 runs (95 to 96 atoms): 56 to 190 s each on 4 vCPUs (Intel Xeon).", "r²SCAN relaxations of one site, in our DFT code, 2 runs (95 to 96 atoms): 23 to 34 s each on 8 vCPUs (AMD EPYC, AMD EPYC 9755)."]}